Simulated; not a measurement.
{"material": "Na(110) on HfN(110) (rock salt structure)", "family": "metal films on conducting carbides and nitrides", "design": {"metal": "Na(110)", "substrate": "HfN(110)"}, "interface": "Na(110) on HfN(110) (rock salt structure)", "metal_structure": "bcc", "model": "A clean film on a clean face, at 0 K. It is strained to a common cell with at least six of its atoms to a layer, and never to a smaller one or a multiple of that, even where the two lattices match, so it usually meets the face at many different sites. The work of adhesion is the work to part them, or twice the metal's surface energy if that is less. The contact angle follows from it by the Young–Dupré equation.", "method": "r²SCAN+rVV10 with PAW at 450 eV, in the DFT code. The learned potential PET-MAD searched for the face's reconstruction and the film's placing, and DFT relaxed the lowest that it found, with the ceramic's lower half held and the film's outer layers rigid. There is no dipole correction. Each material's crystal and surface energy, and an insulator's band edges, were calculated once beforehand, and aren't among this design's timed runs.", "check_against_measurements": {"summary": "The work of adhesion was compared with published wetting, mostly read at second hand (Samsonov 1980, Xiao 1996, Nicholas 1998, Frage 2002, and others). Nearly all is of liquid drops, whose works were divided by 0.78, the median ratio of the liquids' measured tensions to the calculated surface energies. Only six pairs on these crystals were scored, too few for a verdict. Changes between Ag, Cu, Co and Ni on TiN were 0.89 J/m² off, against 1.68 for predicting none. The one change of substrate was 2.7 J/m² off, against a single doubtful angle for Co on ZrN, so the least change is supported only for a change of metal. On TiN and TiC, Ag, Cu, Co and Sn came out 0.5 to 1.2 J/m² too high. Pairs that reacted in the laboratory or were disputed were left out, though some are allowed here, such as Co on TiC. The angle was not scored, and the height is unchecked. Those six are all on the rock salt structure. Two that were found later, Cu on Mo₂C and Ag on Ti₂SnC, were missed by 0.1 and 0.2 J/m². The second was calculated to wet fully, so its value is just twice silver's surface energy. The other structures are unchecked, as are films of Sb, Bi and compounds.", "properties": {"work of adhesion": {"bar": "missed, with an error in a change of 1.30 J/m² where at most 0.45 was allowed, on 4 independent changes where 8 were needed", "least_change_taken_as_resolved": "1.5 J/m²"}}}, "caution": "Some of these results are doubtful; see the notes after them.", "work_of_adhesion_J_per_m2": 0.53, "work_to_part_J_per_m2": 1.57, "work_to_part_before_sides_relax_J_per_m2": 1.85, "work_to_part_by_PET_MAD_J_per_m2": 1.43, "given_back_as_sides_relax_J_per_m2": {"film": 0.25, "ceramic": 0.03}, "contact_angle_degrees": 0, "metal_surface_energy_J_per_m2": 0.26, "ceramic_surface_energy_mean_of_both_faces_J_per_m2": 3.13, "first_layer_above_highest_ceramic_atom_angstrom": 2.1, "first_layer_to_nearest_ceramic_atom": {"Na–N": {"least_angstrom": 2.49, "mean_angstrom": 2.72, "film_atoms": 9, "film_atoms_near_the_least": 8, "near_means_within_angstrom": 0.35}, "Na–Hf": {"least_angstrom": 3.2, "mean_angstrom": 3.37, "film_atoms": 9, "film_atoms_near_the_least": 8, "near_means_within_angstrom": 0.35}}, "in_the_top_angstrom_of_a_cell_of_the_bare_face": "1 Hf and 1 N", "area_angstrom2": 115.3, "film_principal_strains": [0.0113, 0.0113], "angle_as_laid_between_film_shortest_in_plane_bond_and_face_shortest_repeat_degrees": 15.8, "k_mesh": [3, 3, 1], "structure_relaxed_by_PET_MAD": {"cell_angstrom": [[6.385, 9.03, 0.0], [-6.385, 9.03, 0.0], [0.0, 0.0, 30.251]], "elements": ["N", "N", "N", "N", "N", "N", "N", "N", "Hf", "Hf", "Hf", "Hf", "Hf", "Hf", "Hf", "Hf", "N", "N", "N", "N", "N", "N", "N", "N", "Hf", "Hf", "Hf", "Hf", "Hf", "Hf", "Hf", "Hf", "N", "N", "N", "N", "N", "N", "N", "N", "Hf", "Hf", "Hf", "Hf", "Hf", "Hf", "Hf", "Hf", "N", "N", "N", "N", "N", "N", "N", "N", "Hf", "Hf", "Hf", "Hf", "Hf", "Hf", "Hf", "Hf", "N", "N", "N", "N", "N", "N", "N", "N", "Hf", "Hf", "Hf", "Hf", "Hf", "Hf", "Hf", "Hf", "N", "N", "N", "N", "N", "N", "N", "N", "Hf", "Hf", "Hf", "Hf", "Hf", "Hf", "Hf", "Hf", "Na", "Na", "Na", "Na", "Na", "Na", "Na", "Na", "Na", "Na", "Na", "Na", "Na", "Na", "Na", "Na", "Na", "Na", "Na", "Na", "Na", "Na", "Na", "Na", "Na", "Na", "Na", "Na", "Na", "Na", "Na", "Na", "Na", "Na", "Na", "Na"], "positions_angstrom": [[-3.194, 6.777, 5.567], [-3.194, 11.292, 5.567], [-0.002, 2.262, 5.567], [-0.002, 6.777, 5.567], [-0.002, 11.292, 5.567], [-0.002, 15.807, 5.567], [3.191, 6.777, 5.567], [3.191, 11.292, 5.567], [-3.194, 4.519, 5.5], [-3.194, 9.034, 5.5], [-0.002, 0.004, 5.5], [-0.002, 4.519, 5.5], [-0.002, 9.034, 5.5], [-0.002, 13.549, 5.5], [3.191, 4.519, 5.5], [3.191, 9.034, 5.5], [-1.598, 4.52, 7.036], [-1.598, 9.035, 7.036], [-4.79, 9.035, 7.036], [1.595, 4.52, 7.036], [1.595, 9.035, 7.036], [1.595, 13.55, 7.036], [-1.598, 13.55, 7.036], [4.788, 9.035, 7.036], [-1.598, 6.777, 6.962], [-1.598, 11.292, 6.962], [1.594, 2.262, 6.962], [1.594, 6.777, 6.962], [1.594, 11.292, 6.962], [-4.791, 6.777, 6.962], [4.787, 6.777, 6.962], [-1.598, 2.262, 6.962], [-3.193, 6.772, 8.647], [-3.193, 11.288, 8.647], [0.0, 2.258, 8.647], [-0.0, 6.772, 8.647], [0.0, 11.288, 8.647], [-0.0, 15.803, 8.647], [3.193, 6.772, 8.647], [3.193, 11.288, 8.647], [-3.193, 4.515, 8.647], [-3.193, 9.03, 8.647], [0.0, 0.0, 8.647], [0.0, 4.515, 8.647], [-0.0, 9.03, 8.647], [0.0, 13.545, 8.647], [3.193, 4.515, 8.647], [3.193, 9.03, 8.647], [-1.599, 4.518, 10.255], [-1.598, 9.031, 10.254], [-4.792, 9.032, 10.257], [1.599, 4.518, 10.253], [1.601, 9.031, 10.255], [1.595, 13.548, 10.258], [-1.592, 13.547, 10.257], [4.792, 9.032, 10.258], [-1.6, 6.774, 10.258], [-1.599, 11.288, 10.253], [1.593, 2.26, 10.253], [1.594, 6.774, 10.258], [1.594, 11.288, 10.257], [-4.792, 6.774, 10.274], [4.786, 6.774, 10.274], [-1.6, 2.26, 10.257], [-3.197, 6.772, 11.895], [-3.193, 11.286, 11.867], [-0.003, 2.262, 11.876], [-0.001, 6.771, 11.887], [0.001, 11.28, 11.875], [0.0, 15.801, 11.901], [3.195, 6.771, 11.895], [3.193, 11.286, 11.873], [3.183, 13.552, 11.954], [-3.204, 9.022, 11.952], [6.381, 9.037, 11.964], [-0.004, 4.522, 11.943], [-0.0, 9.021, 11.944], [-0.001, 13.535, 11.961], [3.198, 4.52, 11.948], [3.199, 9.022, 11.955], [-1.599, 4.516, 13.399], [-1.599, 9.026, 13.393], [-4.791, 9.038, 13.4], [1.598, 4.513, 13.394], [1.598, 9.024, 13.397], [1.593, 13.536, 13.405], [-1.595, 13.534, 13.401], [4.792, 9.036, 13.404], [-1.599, 6.775, 13.404], [-1.601, 11.265, 13.38], [1.602, 2.284, 13.38], [1.6, 6.771, 13.405], [1.605, 11.264, 13.389], [1.582, 15.801, 13.442], [4.801, 6.767, 13.443], [4.782, 11.314, 13.392], [3.19, 22.54, 15.421], [3.192, 18.088, 15.426], [6.382, 18.067, 15.422], [-0.097, 15.8, 16.716], [3.168, 13.59, 15.439], [-0.003, 22.58, 15.425], [-0.013, 13.116, 15.437], [0.028, 18.458, 15.41], [3.211, 27.07, 15.435], [3.399, 23.923, 18.84], [1.348, 20.712, 18.571], [4.812, 19.938, 18.586], [-0.962, 18.008, 19.087], [2.735, 16.753, 18.841], [6.262, 15.827, 18.616], [0.7, 13.639, 19.121], [4.248, 12.739, 18.871], [1.913, 9.904, 18.837], [4.13, 21.836, 21.775], [2.001, 18.826, 21.775], [5.549, 17.823, 21.775], [-0.127, 15.816, 21.775], [3.42, 14.813, 21.775], [0.582, 22.84, 21.775], [1.292, 11.803, 21.775], [-1.546, 19.83, 21.775], [2.711, 25.85, 21.775], [3.42, 23.843, 24.751], [1.292, 20.833, 24.751], [4.839, 19.83, 24.751], [-0.836, 17.823, 24.751], [2.711, 16.82, 24.751], [6.258, 15.816, 24.751], [0.582, 13.809, 24.751], [4.13, 12.806, 24.751], [2.001, 9.796, 24.751]]}, "structure_relaxed_by_DFT": {"cell_angstrom": [[6.385, 9.03, 0.0], [-6.385, 9.03, 0.0], [0.0, 0.0, 30.251]], "elements": ["N", "N", "N", "N", "N", "N", "N", "N", "Hf", "Hf", "Hf", "Hf", "Hf", "Hf", "Hf", "Hf", "N", "N", "N", "N", "N", "N", "N", "N", "Hf", "Hf", "Hf", "Hf", "Hf", "Hf", "Hf", "Hf", "N", "N", "N", "N", "N", "N", "N", "N", "Hf", "Hf", "Hf", "Hf", "Hf", "Hf", "Hf", "Hf", "N", "N", "N", "N", "N", "N", "N", "N", "Hf", "Hf", "Hf", "Hf", "Hf", "Hf", "Hf", "Hf", "N", "N", "N", "N", "N", "N", "N", "N", "Hf", "Hf", "Hf", "Hf", "Hf", "Hf", "Hf", "Hf", "N", "N", "N", "N", "N", "N", "N", "N", "Hf", "Hf", "Hf", "Hf", "Hf", "Hf", "Hf", "Hf", "Na", "Na", "Na", "Na", "Na", "Na", "Na", "Na", "Na", "Na", "Na", "Na", "Na", "Na", "Na", "Na", "Na", "Na", "Na", "Na", "Na", "Na", "Na", "Na", "Na", "Na", "Na", "Na", "Na", "Na", "Na", "Na", "Na", "Na", "Na", "Na"], "positions_angstrom": [[-3.194, 6.777, 5.567], [-3.194, 11.292, 5.567], [-0.002, 2.262, 5.567], [-0.002, 6.777, 5.567], [-0.002, 11.292, 5.567], [-0.002, 15.807, 5.567], [3.191, 6.777, 5.567], [3.191, 11.292, 5.567], [-3.194, 4.519, 5.5], [-3.194, 9.034, 5.5], [-0.002, 0.004, 5.5], [-0.002, 4.519, 5.5], [-0.002, 9.034, 5.5], [-0.002, 13.549, 5.5], [3.191, 4.519, 5.5], [3.191, 9.034, 5.5], [-1.598, 4.52, 7.036], [-1.598, 9.035, 7.036], [-4.79, 9.035, 7.036], [1.595, 4.52, 7.036], [1.595, 9.035, 7.036], [1.595, 13.55, 7.036], [-1.598, 13.55, 7.036], [4.788, 9.035, 7.036], [-1.598, 6.777, 6.962], [-1.598, 11.292, 6.962], [1.594, 2.262, 6.962], [1.594, 6.777, 6.962], [1.594, 11.292, 6.962], [-4.791, 6.777, 6.962], [4.787, 6.777, 6.962], [-1.598, 2.262, 6.962], [-3.193, 6.772, 8.647], [-3.193, 11.288, 8.647], [0.0, 2.258, 8.647], [0.0, 6.772, 8.647], [0.0, 11.288, 8.647], [0.0, 15.803, 8.647], [3.193, 6.772, 8.647], [3.193, 11.288, 8.647], [-3.193, 4.515, 8.647], [-3.193, 9.03, 8.647], [0.0, 0.0, 8.647], [0.0, 4.515, 8.647], [0.0, 9.03, 8.647], [0.0, 13.545, 8.647], [3.193, 4.515, 8.647], [3.193, 9.03, 8.647], [-1.599, 4.516, 10.255], [-1.598, 9.028, 10.254], [-4.791, 9.03, 10.257], [1.598, 4.516, 10.254], [1.599, 9.028, 10.254], [1.595, 13.545, 10.257], [-1.595, 13.545, 10.256], [4.79, 9.03, 10.257], [-1.594, 6.772, 10.283], [-1.596, 11.286, 10.278], [1.597, 2.259, 10.278], [1.595, 6.772, 10.282], [1.597, 11.286, 10.279], [-4.787, 6.772, 10.287], [4.787, 6.772, 10.287], [-1.596, 2.259, 10.279], [-3.196, 6.773, 11.873], [-3.192, 11.288, 11.853], [-0.001, 2.262, 11.858], [0.0, 6.773, 11.869], [0.001, 11.284, 11.858], [0.001, 15.803, 11.872], [3.194, 6.773, 11.872], [3.193, 11.288, 11.854], [3.186, 13.551, 11.926], [-3.199, 9.026, 11.923], [6.385, 9.039, 11.927], [-0.001, 4.524, 11.916], [0.001, 9.022, 11.915], [0.001, 13.537, 11.926], [3.199, 4.519, 11.922], [3.2, 9.025, 11.925], [-1.6, 4.516, 13.403], [-1.598, 9.03, 13.399], [-4.79, 9.035, 13.392], [1.599, 4.516, 13.4], [1.6, 9.029, 13.403], [1.595, 13.541, 13.396], [-1.594, 13.539, 13.391], [4.791, 9.036, 13.395], [-1.599, 6.774, 13.385], [-1.599, 11.263, 13.371], [1.599, 2.284, 13.371], [1.599, 6.773, 13.385], [1.604, 11.262, 13.373], [1.578, 15.804, 13.412], [4.805, 6.771, 13.408], [4.783, 11.314, 13.375], [3.207, 22.564, 15.356], [3.181, 18.06, 15.355], [6.387, 18.069, 15.34], [-0.168, 15.797, 16.81], [3.163, 13.579, 15.386], [-0.003, 22.573, 15.343], [0.006, 13.256, 15.302], [0.016, 18.341, 15.3], [3.22, 27.07, 15.388], [3.349, 23.933, 18.674], [1.357, 20.609, 18.179], [4.831, 20.056, 18.153], [-0.965, 18.037, 19.016], [2.752, 16.74, 18.666], [6.242, 15.828, 18.208], [0.742, 13.608, 19.025], [4.284, 12.696, 18.694], [1.894, 9.919, 18.671], [4.13, 21.837, 21.668], [2.002, 18.827, 21.668], [5.549, 17.824, 21.668], [-0.127, 15.817, 21.668], [3.421, 14.814, 21.668], [0.583, 22.841, 21.668], [1.292, 11.804, 21.668], [-1.546, 19.831, 21.668], [2.711, 25.851, 21.668], [3.421, 23.844, 24.644], [1.292, 20.834, 24.644], [4.84, 19.831, 24.644], [-0.836, 17.824, 24.644], [2.711, 16.821, 24.644], [6.259, 15.817, 24.644], [0.583, 13.81, 24.644], [4.13, 12.807, 24.644], [2.002, 9.797, 24.644]]}, "work_of_adhesion_is_capped": "The calculated work to part is larger than the metal's own work of cohesion, so the work of adhesion is the latter. The work to part is the interface's, and a margin of under about 0.1 J/m² doesn't settle which would break first.", "notes_on_the_results": {"warnings": ["The first layer's atoms have moved sideways against one another by 1.3 Å in rms, so that layer has turned or rearranged under the rest of the film, and the results are for that structure. In PET-MAD this placing takes 1.43 J/m² to part, against a median of 1.43 for all 16."]}, "run_times": ["search of a film's placings with PET-MAD (132 atoms): 114 s on 16 vCPUs (AMD EPYC).", "r²SCAN+rVV10 relaxation of a slab, 5 runs (36 to 132 atoms): 24 to 1,236 s each on 16 vCPUs (AMD EPYC, Intel Xeon)."]}